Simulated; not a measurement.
{"formula": "Fe2NiCu", "space_group": "Pmmm", "property": "magnetic moments under pressure", "method": {"name": "r²SCAN, from cells of slightly less and more volume with the shape and atoms relaxed, at 0 K", "program": "dft", "known_error": "In our tests of r²SCAN on three strongly magnetic metals, the net moment's fall with pressure was within 12% of the measured one in two of them, but three times too small in YFe₂, and in 29 crystals whose d ln m/d ln V was 1 or more, another meta-GGA found no magnetic order in half, and typically differed by a factor of two in the rest."}, "notes": ["The remaining notes are on the crystal's structure and ground state.", "r²SCAN puts the magnetic metals Cr, Fe and Co too low in energy beside many of their compounds, so one that has been made can seem unstable, most of all where that element is among its competing phases.", "r²SCAN can give a metal moments that are too large, or that the real one lacks, and can choose the wrong order."], "structure": {"cell": {"a": 2.512, "b": 3.655, "c": 4.985}, "sites": [["Fe", "2q", 0, 0, 0.2445], ["Ni", "1f", 0.5, 0.5, 0], ["Cu", "1h", 0.5, 0.5, 0.5]], "relaxed_in": "r²SCAN", "starting_structure": "a calculated one from the Alexandria database"}, "values": {"log_moment_slope_with_log_volume": 0.44, "hydrostatic_bulk_modulus_GPa": 181}, "ground_state": {"method": "r²SCAN", "program": "dft", "energy_above_hull_meV_per_atom": 70, "magnetic_order": "ferromagnetic"}, "notes_on_the_results": {"notes": ["With 2% less and more volume (steps of 0.02 in ln V), and the shape and atoms relaxed, in the same magnetic order, the pressure changes by +3.80 and −3.44 GPa, which is a bulk modulus of 181 GPa. Each 1% of volume changes a by 0.34%, b by 0.33% and c by 0.33%.", "The integral of the spin density's size, which is 1.86 μB per atom, changes by −0.88% when squeezed and by +0.89% when stretched, so d ln m/d ln V is 0.44. The net moment changes by −0.041 and +0.042 μB per formula unit."]}, "run_times": {"this_property": ["r²SCAN relaxation in a fixed cell, 8 runs (4 atoms, 4,446 k-points, spin-polarised): from 12 s to 37 s (both of those: 2 steps) on 16 vCPUs, summing to 3.0 min."]}}